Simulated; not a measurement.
{"formula": "Ca6Fe2Sn7", "space_group": "C2/m", "property": "altermagnetism and spin splitting", "method": {"name": "r²SCAN", "program": "dft", "known_error": "Its classing of a given order agreed with a second analysis for all 137 antiferromagnets in our tests, so it is as sure as the calculated order and structure."}, "notes": ["In the calculated order, spins are opposed in half of the Fe–Fe pairs at 4.05 Å and in all at 4.70 Å. The real crystal's pattern can be another.", "The values leave out spin–orbit coupling.", "The remaining notes are on the crystal's structure and ground state.", "r²SCAN puts the magnetic metals Cr, Fe and Co too low in energy beside many of their compounds, so one that has been made can seem unstable, most of all where that element is among its competing phases.", "r²SCAN can give a metal moments that are too large, or that the real one lacks, and can choose the wrong order."], "caution": "The crystal's structure or ground state is in some doubt; see the notes after the results.", "structure": {"cell": {"a": 14.344, "b": 4.702, "c": 12.08, "beta": 93.64}, "sites": [["Ca", "4i", 0.1967, 0, 0.7944], ["Ca", "4i", 0.3648, 0, 0.4977], ["Ca", "4i", 0.4618, 0, 0.7974], ["Fe", "4i", 0.1722, 0, 0.0946], ["Sn", "2a", 0, 0, 0], ["Sn", "4i", 0.0106, 0, 0.6199], ["Sn", "4i", 0.1824, 0, 0.3182], ["Sn", "4i", 0.3449, 0, 0.0219]], "relaxed_in": "r²SCAN", "starting_structure": "a calculated one from the Open Quantum Materials Database"}, "values": {"is_altermagnet": false, "largest_spin_moment_within_a_sphere_μB": 2.88}, "ground_state": {"method": "r²SCAN", "program": "dft", "energy_above_hull_meV_per_atom": 98, "magnetic_order": "antiferromagnetic"}, "notes_on_the_results": {"notes": ["It isn't an altermagnet, since a translation takes one spin's atoms to the other's, which makes the two spins' bands the same at every k-point. None of the orders that were searched is one.", "The remaining notes are on the crystal's structure and ground state.", "In its magnetic order, a distortion shifts atoms by up to 0.09 Å, which is averaged out in the structure that is given."]}}